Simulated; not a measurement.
{"formula": "BaPt3In2", "space_group": "P6/mmm", "property": "relaxed structure and formation energy", "method": {"name": "r²SCAN", "program": "our DFT code", "known_error": "On alloys and other crystals with few anions or none in our tests, it missed measured formation enthalpies by 0.05 eV per atom and volumes by 1.5% on average. Its competing phases and elements may have used any of our builds. Put on one zero, their energies agreed within 0.13 meV per atom in nine of ten, but about one magnetic run in fifty ended in another state."}, "notes": ["A learned potential took the relaxation's first steps, and DFT finished it. No distortion of lower symmetry was looked for, except any that an order of spins or orbitals brings, so the crystal may be unstable against one.", "The values with spin–orbit coupling rest on a further run, with no atom moved. All the others leave it out. In our tests on six compounds, our DFT code and VASP differed by 0.01 eV per atom on average in the coupling's effect on the formation energy.", "The hull is built from a list of measured and predicted phases of these elements, in the same method. Most of those were relaxed by a learned potential and then loosely by DFT, which in a few left the potential's cell as it was.", "In our tests the cohesive energies of 22 transition metals missed by 0.4 eV per atom on average, and a compound carries its elements' errors in proportion.", "The states at the Fermi level are averaged over about 0.1 eV.", "The formation energy is relative to bcc Ba, fcc Pt and tetragonal In.", "Our list of phases has no other structure of this formula, so none was compared."], "structure": {"cell": {"a": 5.934, "c": 4.273}, "sites": [["Ba", "1a", 0, 0, 0], ["Pt", "3g", 0.5, 0, 0.5], ["In", "2c", "1/3", "2/3", 0]], "relaxed_in": "r²SCAN", "before_relaxation": {"source": "a calculated one from the Alexandria database", "space_group": "P6/mmm", "cell": {"a": 5.93, "c": 4.369}, "sites": [["Ba", "1a", 0, 0, 0], ["Pt", "3g", 0.5, 0, 0.5], ["In", "2c", "1/3", "2/3", 0]]}}, "values": {"formation_energy_eV_per_atom": -0.749, "energy_above_hull_meV_per_atom": 6, "cohesive_energy_eV_per_atom": 4.73, "band_gap_eV": 0.0, "states_at_fermi_level_per_eV_per_atom": 0.28, "unenhanced_sommerfeld_coefficient_mJ_per_K2_per_mol_of_atoms": 0.65, "density_g_per_cm3": 12.14, "volume_Å3_per_atom": 21.71, "magnetic_order": "none", "formation_energy_with_spin_orbit_eV_per_atom": -0.716, "band_gap_with_spin_orbit_eV": 0.0, "states_at_fermi_level_with_spin_orbit_per_eV_per_atom": 0.27, "dimensions_of_bonding": 3, "is_polar": false, "nearest_neighbours_Å": {"Pt–In": 2.74, "Ba–In": 3.43}, "neighbours": {"Ba": "6 In at 3.43 Å, 12 Pt at 3.66 Å and 2 Ba at 4.27 Å", "Pt": "4 In at 2.74 Å, 4 Pt at 2.97 Å and 4 Ba at 3.66 Å [icosahedron]", "In": "6 Pt at 2.74 Å, 3 In at 3.43 Å and 3 Ba at 3.43 Å"}, "lowest_mixture_of_other_formulas": [{"formula": "Ba4Pt9In13", "space_group": "P-6m2", "share_of_atoms": 0.361, "formation_energy_eV_per_atom": -0.765, "structure_is_by_analogy": true}, {"formula": "BaPt2", "space_group": "Fd-3m", "share_of_atoms": 0.333, "formation_energy_eV_per_atom": -0.863, "structure_is_from": "the Materials Project"}, {"formula": "PtIn", "space_group": "P6_3/mmc", "share_of_atoms": 0.306, "formation_energy_eV_per_atom": -0.626, "structure_is_from": "OQMD"}], "energy_above_that_mixture_meV_per_atom": 6}, "notes_on_the_results": {"notes": ["The relaxed crystal is itself among the listed phases, one from Alexandria.", "No lower state came from starting with parallel spins."]}, "run_times": {"relaxation_and_ground_state": ["The learned potential PET-MAD, first guess at the structure, which DFT may not use (6 atoms): 13 s on 4 vCPUs (AMD EPYC).", "Our DFT code, r²SCAN single point, 5 runs (6 atoms): from 4 s (288 k-points, light settings) to 19 s (972 k-points) on 4 vCPUs, summing to 51 s.", "Our DFT code, r²SCAN relaxation, 2 runs (6 atoms): 8 s (441 k-points, 5 steps) and 11 s (972 k-points, 4 steps) on 4 vCPUs (AMD EPYC 9R45).", "Our DFT code, r²SCAN single point with band energies (6 atoms, 441 k-points, bands at 152 k-points): 13 s on 4 vCPUs (AMD EPYC 9R45).", "Our DFT code, r²SCAN single point with density of states (6 atoms, 175 k-points, 1,400-point k-mesh for the density of states): 12 s on 4 vCPUs (Intel Xeon 6975P-C).", "Our DFT code, r²SCAN+SOC single point with density of states (6 atoms, 175 k-points, 1,400-point k-mesh for the density of states): 27 s on 4 vCPUs (Intel Xeon 6975P-C).", "Together these used 9.0 vCPU-minutes."]}}